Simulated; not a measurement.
{"formula": "BaAu4Ga4", "space_group": "P4_2/nmc", "property": "Bader charges", "method": {"name": "r²SCAN, with Bader's analysis of the density", "program": "our DFT code", "known_error": "In our tests on over 100 crystals, our DFT code's and VASP's mean charges of an element differed by 0.01 e in the median, and by about 0.3 e at most, in perchlorates, where our DFT code's match a calculation with all the electrons."}, "notes": ["A Bader charge is not an oxidation state: in a salt it's usually smaller, and in an alloy it also counts how the atoms share the space.", "Our own script averages the atoms' charges, and gives any maximum of the density on a bond between two like atoms of a non-metal or metalloid to those atoms.", "Electrons between the atoms, as in an electride, count as an atom's unless the density has a maximum there.", "The values leave out spin–orbit coupling."], "values": {"mean_charges_e": {"Ba": 1.38, "Au": -0.85, "Ga": 0.5}, "mean_basin_volumes_Å3": {"Ba": 26.2, "Au": 24.7, "Ga": 15.7}}, "structure": {"origin_choice": 2, "cell": {"a": 6.497, "c": 8.884}, "sites": [["Ba", "2a", 0.75, 0.25, 0.75], ["Au", "8g", 0.25, 0.0378, 0.5781], ["Ga", "8g", 0.25, 0.0189, 0.8721]], "relaxed_in": "r²SCAN", "starting_structure": "a calculated one from the Alexandria database"}, "ground_state": {"method": "r²SCAN", "program": "our DFT code", "energy_above_hull_meV_per_atom": 4, "magnetic_order": "none"}, "run_times": {"this_property": ["Our DFT code, r²SCAN single point with Bader charges (18 atoms, 256 k-points): 18 s on 16 vCPUs (AMD EPYC)."]}}